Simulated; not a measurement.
{"formula": "K2AuPuO6", "space_group": "I4/mmm", "property": "effective masses", "method": {"name": "r²SCAN without spin–orbit coupling or phonons, as the bare bands' conductivity masses, averaged over each edge's carriers at 300 K", "program": "The DFT code and BoltzTraP2 26.3.1", "known_error": "We have no test on magnets or on bands as narrow as its electrons', whose masses depend strongly on the functional, and whose real carriers often hop as small polarons."}, "notes": ["A carrier's mass is the harmonic mean over directions.", "The distance to the next band is the least at one k-point, among the states within 0.1 eV of the edge.", "The masses are averaged over magnetic domains.", "The moments are held in their order, which a real crystal may have lost at 300 K. Another order, even of nearly the same energy, can halve or double a heavy mass.", "Values are capped at 50 mₑ. A heavier mass is only rough, and the interpolation's noise can make it far too light.", "In reality an actinide's 5f bands are much changed by spin–orbit coupling and by correlation, which are left out, so the figures for any edge that is made of them are only a rough guide.", "The remaining notes are on the crystal's structure and ground state.", "A partly filled 5f shell has several states in r²SCAN, and a calculation can end in one that is up to 0.1 eV per atom above the lowest, with another gap and another ranking of the magnetic orders.", "r²SCAN puts the filled 5f levels of plutonium too high and the empty ones too low, so the real gap may be much wider than r²SCAN's, as it was by 1.5 to 2 eV in our tests of three dioxides.", "With spin–orbit coupling a gap in r²SCAN is usually too narrow, so it needn't be nearer the real one than the gap without.", "r²SCAN can choose the wrong magnetic order, or give one to a crystal that really has none."], "caution": "Some of these results are doubtful; see the notes after them.", "structure": {"cell": {"a": 5.725, "c": 9.447}, "sites": [["K", "4d", 0, 0.5, 0.25], ["Au", "2a", 0, 0, 0], ["Pu", "2b", 0, 0, 0.5], ["O", "4e", 0, 0, 0.3061], ["O", "8h", 0.2431, 0.2431, 0]], "relaxed_in": "r²SCAN", "starting_structure": "a calculated one from the Alexandria database"}, "values": {"electron_mass_mₑ": 4.3, "electron_masses_by_direction_mₑ": {"in the ab plane": 2.9, "along c": "over 50"}, "electron_density_of_states_mass_mₑ": 10, "effective_density_of_conduction_states_at_300_K_per_cm3": 7.9e+20, "distance_to_the_next_conduction_band_of_its_spin_eV": 0.0, "hole_mass_mₑ": 1.1, "hole_masses_by_direction_mₑ": {"in the ab plane": 0.74, "along c": "over 50"}, "hole_density_of_states_mass_mₑ": 3.6, "effective_density_of_valence_states_at_300_K_per_cm3": 1.7e+20, "distance_to_the_next_valence_band_of_its_spin_eV": 0.05}, "ground_state": {"method": "r²SCAN", "program": "dft", "energy_above_hull_meV_per_atom": 41, "magnetic_order": "antiferromagnetic"}, "notes_on_the_results": {"notes": ["Electrons: 2.91 mₑ in the ab plane and over 460 along c, with a harmonic mean of 4.35. Their density-of-states mass, with all bands and valleys, is 9.98 mₑ. At the edge's own wavevector, the next band of its spin lies 0.28 eV higher. Among the states within 0.1 eV of the edge, that vertical distance falls to zero.", "Holes: 0.74 mₑ in the ab plane and over 130 along c, with a harmonic mean of 1.11. Their density-of-states mass, with all bands and valleys, is 3.56 mₑ. At the edge's own wavevector, the next band of its spin lies 0.12 eV lower. Among the states within 0.1 eV of the edge, that vertical distance falls to about 0.05 eV.", "The gap of these bands, 0.95 eV, is well under HSE06's, 1.88, so their edges may be other states than the real ones, or have other shapes.", "The magnetic cell is twice as large as the crystal's primitive cell. That folds the bands, so the next band can be the same one, brought from another wavevector.", "The remaining notes are on the crystal's structure and ground state.", "The ground state's moments on plutonium are the spins alone, without the orbital moments that spin–orbit coupling brings. The real moments on plutonium, and their order, may be quite different, or they may vanish."]}, "run_times": {"this_property": ["r²SCAN single point with band energies, 7 runs (20 atoms, 128 k-points, spin-polarised): from 63 s (bands at 92 k-points) to 3.1 min (bands at 320 k-points) on 16 vCPUs, summing to 12 min.", "BoltzTraP2, band interpolation and Boltzmann transport (20 atoms, 16 bands, 666 irreducible k-points): 42 s on 4 vCPUs (AMD EPYC).", "Together these used 3.3 vCPU-hours."]}}